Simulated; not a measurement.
{"formula": "Cs2NaMn(CN)6", "space_group": "P2_1/c", "property": "magnetic ordering temperature, exchange couplings and magnons", "method": {"name": "r²SCAN fit to collinear orders' energies, with a classical Monte Carlo", "program": "The DFT code and UppASD 6.0.2", "known_error": "On insulators in our tests, it came within a quarter of the measured ordering temperature for 8 of 17, and was mostly too high."}, "notes": ["These values belong to the calculated collinear order, which may well not be the real one, and another order would have others.", "The couplings are from the energies of collinear orders, with the relaxed crystal held. 13 runs were made, in cells of up to 64 atoms. The k-meshes have 16 to 36 points.", "The Curie–Weiss temperature is much rougher than an ordering temperature, and can have the wrong sign where couplings compete.", "A coupling's neighbours are the number of such pairs that an atom of its first site has, on average.", "With the same couplings, quantum spins S would have mean-field and Curie–Weiss temperatures (S + 1)/S times as large as these classical ones.", "For Cr, Mn, Fe and Ni, r²SCAN's couplings are about 1.2 to 2.2 times too strong (judging by Alaei et al., arXiv:2504.15764). Classical spins order too low, which partly hides that in the temperature.", "The remaining notes are on the crystal's structure and ground state.", "r²SCAN can choose the wrong magnetic order, or give one to a crystal that really has none."], "caution": "The crystal's structure or ground state is in some doubt; see the notes after the results.", "structure": {"cell": {"a": 7.459, "b": 7.89, "c": 13.202, "beta": 124.44}, "sites": [["Cs", "4e", 0.2357, 0.0612, 0.7513], ["Na", "2a", 0, 0, 0], ["Mn", "2d", 0.5, 0, 0.5], ["C", "4e", 0.263, 0.1432, 0.4769], ["C", "4e", 0.3326, 0.7086, 0.9735], ["C", "4e", 0.372, 0.0112, 0.3234], ["N", "4e", 0.1231, 0.2288, 0.4623], ["N", "4e", 0.2337, 0.6681, 0.457], ["N", "4e", 0.2959, 0.0204, 0.2184]], "relaxed_in": "r²SCAN", "starting_structure": "a calculated one from the Materials Project"}, "values": {"curie_temperature_K": 1.7, "mean_field_temperature_K": 2.2, "curie_weiss_temperature_K": 2.2, "model_keeps_the_order": true, "magnon_bandwidth_meV": 1.1, "spin_wave_stiffness_meV_Å2": 5.4, "exchange_stiffness_pJ_per_m": 0.01, "mean_spins_with_what_they_induce_μB": {"Mn": 2.0}, "chief_couplings": [{"pair": "Mn–Mn", "distance_Å": 7.46, "neighbours": 2, "J_meV": 0.0}, {"pair": "Mn–Mn", "distance_Å": 7.69, "neighbours": 8, "J_meV": 0.07}, {"pair": "Mn–Mn", "distance_Å": 7.89, "neighbours": 2, "J_meV": 0.01}]}, "ground_state": {"method": "r²SCAN", "program": "dft", "energy_above_hull_meV_per_atom": 138, "magnetic_order": "ferromagnetic", "kind_of_order_is_decided_in_this_method": false}, "notes_on_the_results": {"notes": ["They are fitted to E = −Σ J e·e over pairs of unit vectors, so a positive J favours parallel spins. There are 4 couplings, out to 7.9 Å, which take in those of longer bonds. The fit misses the energies by 0.00 meV per spin, where those energies span 0.56 meV per spin.", "All of one atom's couplings add up to: Mn +0.58 meV.", "In the model this order is stable against every small turn, so no spiral, canting or other order lies lower.", "The magnons are from linear spin-wave theory without anisotropy. Their stiffness is the geometric mean of three principal values that run from 3.7 to 8.4 meV Å².", "The remaining notes are on the crystal's structure and ground state.", "The magnetic order is undecided, since the lowest states are too close to rank with confidence. The spins lie 7.5 Å or more apart and hardly couple, so they would be paramagnetic at all but the lowest temperatures.", "The gap depends on the order: in r²SCAN and on the same k-points, another state, with opposed spins and no net moment, has a gap that is 0.06 eV wider.", "Without a U, the gap in r²SCAN of a compound with moments on an open d shell can be several times too narrow."]}, "run_times": {"this_property": ["r²SCAN single point, 13 runs (spin-polarised): from 23 s (32 atoms, 36 k-points) to 58 s (64 atoms, 16 k-points) on 16 vCPUs (AMD EPYC), summing to 8.8 min.", "UppASD, classical Heisenberg Monte Carlo temperature scan with the model's ground state and spin waves (2 spins and 12 couplings per cell, supercells of some thousands of spins): 23 s on 16 vCPUs (AMD EPYC).", "Together these used 2.4 vCPU-hours."]}}